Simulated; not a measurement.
{"formula": "YbHf2H7", "space_group": "I4mm", "property": "optical response and colour of a metal", "method": {"name": "r²SCAN", "program": "dft", "known_error": "In our tests on 21 metals, its reflectance near 633 nm missed the measured one by 4 percentage points in the median, but by 19 to 28 in copper, TiN and AuAl₂, and in an earlier test by 38 in VN."}, "notes": ["The spectrum is that of independent particles, without local fields or spin–orbit coupling. The free electrons' damping isn't calculated, but taken as 0.1 eV. The transitions between bands are smeared by 0.1 eV, and their lifetimes, which would smooth peaks and dips, are left out.", "A reflectance is a flat surface's at normal incidence, and the colour is that of its mirror reflection in daylight. They and ε are means over polarisations. The film is free-standing and has that mean ε, and the sunlight is AM1.5G. The sphere is far smaller than the wavelength, and a value for a range is a mean over photon energy.", "Correlation, which makes the electrons of a narrow f band heavier, is left out, so the real plasma energies are probably lower. r²SCAN misplaces the f levels of Yb, so the transitions from or to them are unreliable.", "The lowest plasmon is taken as the first energy at which ε₁ rises through zero with an ε₂ under 2, or under 5 if that zero is sharp. The strongest peak of energy loss can lie far higher. Over 8 eV ε₁ often grazes zero, so the plasmon can be many eV wide, and another zero could have counted. Its energy hasn't been tested against measurement.", "The remaining notes are on the crystal's structure and ground state.", "r²SCAN binds trivalent Yb too weakly, by about 0.6 eV for each Yb atom beyond its usual error, and divalent YbCl₂ by 0.4, in our tests against measurement. It also puts Yb's filled 4f levels too high, which narrows the gap of a compound of divalent Yb or closes it."], "values": {"unscreened_plasma_energy_of_free_electrons_eV": 2.94, "least_unscreened_plasma_energy_over_polarisations_eV": 0.37, "polarisation_of_plasmon_and_onset": "across c", "lowest_plasmon_eV": 19.23, "interband_onset_eV": null, "reflectance_percent": {"450 nm": 39, "550 nm": 42, "633 nm": 44, "650 nm": 45}, "permittivity_at_633_nm": {"ε1": 0.35, "ε2": 11}, "interband_ε2": {"0.5 eV": 35, "0.75 eV": 41, "1 eV": 25, "1.25 eV": 20, "1.5 eV": 18, "2 eV": 11, "3 eV": 8.3, "5 eV": 4.7}, "colour_CIELAB": {"L*": 70, "a*": 1, "b*": 4, "C*": 4}, "sunlight_absorbed_by_an_opaque_piece_percent": 51, "daylight_through_a_10_nm_film_percent": 39, "width_of_hyperbolic_range_eV": 0.05, "absorption_of_a_small_sphere_in_water_um2_per_um3": {"400 to 700 nm": 22, "700 to 1350 nm": 7.7}, "mean_interband_ε2_from_800_to_2500_nm": 28}, "structure": {"cell": {"a": 3.36, "c": 15.136}, "sites": [["Yb", "2a", 0, 0, 0], ["Hf", "2a", 0, 0, 0.3253], ["Hf", "2a", 0, 0, 0.6689], ["H", "2a", 0, 0, 0.5181], ["H", "4b", 0, 0.5, 0.1013], ["H", "4b", 0, 0.5, 0.2485], ["H", "4b", 0, 0.5, 0.4006]], "relaxed_in": "r²SCAN", "starting_structure": "a guess, made by putting other elements into another crystal's structure, and relaxing or resizing it with learned potentials"}, "ground_state": {"method": "r²SCAN", "program": "dft", "energy_above_hull_meV_per_atom": 0, "magnetic_order": "none"}, "notes_on_the_results": {"notes": ["The free electrons' plasma energy is 2.94 eV (3.6 across c and 0.4 along c). The plasmon is given for light polarised across c, where the crystal conducts best. That polarisation's ε₁ first rises through zero at 2.07 eV, but with an ε₂ of 9.5 that is too damped to count as a plasmon. The lowest zero that is sharp, or has little loss, is the plasmon at 19.23 eV.", "Up to 8 eV, the mean ε₂ of the transitions between bands has local peaks of 43 at 0.7 eV and 6.8 at 6.0 eV. For light polarised across c, the ε₂ of the transitions between bands is already over 1 at 0.3 eV, the lowest energy that is looked at, so no onset is given. A clear window, in which it stays under 1 just above the plasmon, is looked for only where the plasmon lies under 5 eV.", "At 633 nm, by axis, ε is −1.1 + 10i across c and 3.2 + 13i along c. Depending on the polarisation, it reflects 45% across c and 42% along c, a contrast of 3 points.", "Between 0.5 and 5 eV, a small sphere of it in water absorbs with its most prominent peak at 4.96 eV, where its cross-section for each volume is 53 μm² per μm³ and ε is 1.0 + 6.7i for the polarisation that absorbs most. The sphere's plasmon needs ε₁ near −3.5 and a small ε₂.", "From 0.3 eV, the lowest energy that is looked at, to 0.35 eV the crystal is hyperbolic: ε₁ is negative for one polarisation and positive for another, and in both larger in size than ε₂. The loss matters least at 0.30 eV, where ε is −78 + 52i across c and 58 + 9.2i along c. Its upper end is set by the negative ε₁, and just beyond it ε is −40 + 41i across c.", "The remaining notes are on the crystal's structure and ground state.", "Spin–orbit coupling takes the ground state's density of states at the Fermi level from 0.07 to 0.21 per eV per atom."]}, "run_times": {"this_property": ["r²SCAN single point with independent-particle optics (10 atoms, 675 k-points, 88 bands, k·p interpolation between the k-points): 64 s on 4 vCPUs (Intel Xeon)."]}}